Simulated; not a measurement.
{"formula": "Bi2Mo3O12", "space_group": "P2_1/c", "property": "relaxed structure and ground state", "method": {"name": "PBE0", "program": "dft", "in_general": "The crystal is relaxed with density functional theory in a plane-wave PAW code, using PBE0, a hybrid functional with a quarter of exact exchange, with spin. DFT starts from a learned potential's guess (PET-MAD or PET-OMat) where that lies near the starting structure, and from the starting structure too where the guess goes far. A few collinear magnetic orders are tried wherever a moment survives, and the relaxation keeps the starting symmetry unless such an order lowers it. All this is at 0 K, for perfectly ordered crystals, without zero-point energy, spin–orbit coupling, a Hubbard U or long-range dispersion forces. Here r²SCAN relaxes each crystal first and searches its magnetic orders. PBE0 then relaxes it again on a coarser k-mesh, and its energy is corrected to the usual mesh by the change that r²SCAN shows between the two. In HSE06, where we tested it, that leaves an error of about 2 meV per atom in an insulator, and up to 20 in a metal. Where both functionals give a crystal no moments and a gap of over 0.15 eV, and r²SCAN shows that the coarser mesh displaces its structure, that is corrected in the same way.", "caveats": ["Here k is in the reciprocal axes of the conventional cell. PBE0 is meant for wide gaps. In our tests, those that it put under 5 eV were 0.5 eV too wide on average, though ZnO's and AgCl's were a little too narrow.", "Spin–orbit coupling, which is left out, may narrow this gap. In our tests on 266 insulators with bismuth, pooled over methods from PBE and r²SCAN to hybrids and G₀W₀, it took 0.45 eV off the gap in the median, and up to 1.7."]}, "caution": "Some of these results are doubtful; see the notes after them.", "values": {"volume_Å3_per_atom": 14.52, "density_g_per_cm3": 6.04, "formation_energy_eV_per_atom": -1.732, "band_gap_eV": 4.71, "least_direct_gap_eV": 4.73, "magnetic_order": "none"}, "structure": {"cell": {"a": 7.728, "b": 11.589, "c": 12.059, "beta": 113.94}, "sites": [["Bi", "4e", 0.0861, 0.1309, 0.4108], ["Bi", "4e", 0.257, 0.6349, 0.7498], ["Mo", "4e", 0.0359, 0.6118, 0.4184], ["Mo", "4e", 0.2667, 0.136, 0.8064], ["Mo", "4e", 0.4262, 0.6496, 0.1116], ["O", "4e", 0.0461, 0.2097, 0.8042], ["O", "4e", 0.0611, 0.0557, 0.2391], ["O", "4e", 0.1289, 0.2081, 0.0774], ["O", "4e", 0.1276, 0.5501, 0.5774], ["O", "4e", 0.1655, 0.0653, 0.6697], ["O", "4e", 0.2209, 0.6956, 0.1505], ["O", "4e", 0.2227, 0.6973, 0.4305], ["O", "4e", 0.3022, 0.5678, 0.9834], ["O", "4e", 0.3053, 0.0345, 0.9132], ["O", "4e", 0.3693, 0.2053, 0.4204], ["O", "4e", 0.4616, 0.05, 0.2802], ["O", "4e", 0.4965, 0.1855, 0.8025]], "relaxed_in": "PBE0", "starting_structure": "a calculated one from the Materials Project", "before_relaxation": {"space_group": "P2_1/c", "cell": {"a": 7.695, "b": 11.408, "c": 11.848, "beta": 114.31}, "sites": [["Bi", "4e", 0.093, 0.1293, 0.4224], ["Bi", "4e", 0.2611, 0.6328, 0.7582], ["Mo", "4e", 0.0477, 0.6154, 0.4189], ["Mo", "4e", 0.2594, 0.1318, 0.7952], ["Mo", "4e", 0.4239, 0.6484, 0.1069], ["O", "4e", 0.0471, 0.2075, 0.8012], ["O", "4e", 0.059, 0.0517, 0.2384], ["O", "4e", 0.1244, 0.2119, 0.0769], ["O", "4e", 0.1421, 0.5485, 0.5752], ["O", "4e", 0.1526, 0.0575, 0.6535], ["O", "4e", 0.22, 0.6961, 0.1464], ["O", "4e", 0.2328, 0.7074, 0.4279], ["O", "4e", 0.297, 0.5578, 0.9777], ["O", "4e", 0.3105, 0.0272, 0.9056], ["O", "4e", 0.3785, 0.2068, 0.4307], ["O", "4e", 0.4579, 0.0479, 0.2802], ["O", "4e", 0.4831, 0.1889, 0.7897]]}}, "notes_on_the_results": {"notes": ["Relaxed Bi₂Mo₃O₁₂: space group P2_1/c, 68 atoms in the primitive cell, 14.52 Å³ per atom, 6.04 g/cm³", "Neighbours: Bi1 has 8 O (4 at 2.18 to 2.31 and 4 at 2.66 to 3.02 Å). Bi2 has 8 O at 2.14 to 3.01 Å. Mo1, Mo2 and Mo3 have 5 O (4 at 1.68 to 1.90 and 1 at 2.14 to 2.27 Å) [distorted MoO₅ square pyramid; more O from 2.71 Å]. O1 and O6 have 1 Mo at 1.90 Å and 2 Bi at 2.20 to 2.33 Å. O2 has 1 Mo at 1.85 Å and 2 Bi at 2.18 and 2.65 Å. O3 and O11 have 1 Mo at 1.69 to 1.71 Å and 1 Bi at 2.60 to 2.66 Å (Mo–O–Bi 128 to 140°). O4, O10 and O12 have 2 Mo (1 at 1.89 and 1 at 2.14 to 2.27 Å) and 1 Bi at 2.14 to 2.31 Å. O5 and O8 have 1 Mo at 1.72 to 1.73 Å and 2 Bi at 2.77 to 3.02 Å. O7 has 1 Mo at 1.71 Å and 1 Bi at 3.01 Å (Mo–O–Bi 129°). O9 has 1 Mo at 1.68 Å. The shortest Mo–Mo distance is 3.30 Å, Bi–Mo 3.50 Å and Bi–Bi 3.74 Å.", "DFT ends in this structure from the starting structure. From a learned potential's guess it ends in another form, which isn't clearly lower. The other start was tried in r²SCAN alone.", "Formation energy: −1.732 eV per atom, from rhombohedral Bi (space group R-3m), bcc Mo (space group Im-3m) and O₂ molecules.", "Magnetism: no moments.", "r²SCAN had relaxed the crystal to 14.12 Å³ per atom.", "Band gap (PBE0): 4.71 eV, indirect, from a point near k = (0.17, 0, 0.28) to a point near k = (0.03, 0, 0.34). At their nearest, the two edges' k-points lie 0.11 Å⁻¹ apart. The least direct gap is 4.73 eV, at a point near k = (0.06, 0.01, 0.34). Spin–orbit coupling, which is left out, may narrow this gap. In our tests on 266 insulators with bismuth, pooled over methods from PBE and r²SCAN to hybrids and G₀W₀, it took 0.45 eV off the gap in the median, and up to 1.7. On this structure r²SCAN's gap is 3.18 eV, and its least direct gap is 3.20 eV. Here k is in the reciprocal axes of the conventional cell. PBE0 is meant for wide gaps. In our tests, those that it put under 5 eV were 0.5 eV too wide on average, though ZnO's and AgCl's were a little too narrow."]}, "run_times": {"this_calculation": ["The learned potential PET-MAD, first guess at the structure, which DFT may not use (68 atoms): 33 s on 4 vCPUs (AMD EPYC).", "r²SCAN single point, 3 runs (68 atoms): from 28 s (12 k-points, spin-polarised) to 36 s (40 k-points) on 16 vCPUs, summing to 94 s.", "r²SCAN single point, 2 runs (68 atoms): 4 s (40 k-points) and 4 s (48 k-points) on one H100 GPU.", "r²SCAN single point (68 atoms, 6 k-points): 32 s on 4 vCPUs (Intel Xeon).", "r²SCAN relaxation, 2 runs (68 atoms, 7 steps): 34 s (12 k-points) and 62 s (8 k-points) on 16 vCPUs (AMD EPYC).", "r²SCAN relaxation (68 atoms, 12 k-points, 6 steps): 4 s on one H100 GPU.", "PBE0 relaxation (68 atoms, 6 k-points, 9 steps): 4.4 min on 32 vCPUs (Intel Xeon).", "r²SCAN single point with band energies, 3 runs (68 atoms, 12 k-points): from 37 s (bands at 40 k-points) to 52 s (bands at 59 k-points) on 16 vCPUs, summing to 2.1 min.", "PBE0 single point with band energies (68 atoms, 6 k-points, bands at 3 k-points): 58 s on 32 vCPUs (AMD EPYC).", "Together these used 4.3 vCPU-hours and 11 s of an H100."]}}